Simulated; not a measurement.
{"formula": "MgAgIn", "space_group": "I4mm", "property": "electric field gradients and quadrupole couplings", "method": {"name": "r²SCAN", "program": "dft", "known_error": "In our tests on 74 crystals, 83 quadrupole couplings of various elements lay typically 10% from the measured ones, and within 25% four times in five, though small ones can be far off."}, "notes": ["The gradients are for atoms at rest. Vzz is the tensor's principal value of largest size. A coupling is the size of eQVzz/h, for the isotope's tabulated quadrupole moment Q (Stone, IAEA, INDC(NDS)-0833, 2021).", "Spin–orbit coupling is left out, which can move the gradients at and beside In. In our tests it moved some heavy elements' by next to nothing, and Bi's in Bi₂Se₃ by over half."], "caution": "Some of these results are doubtful; see the notes after them.", "structure": {"cell": {"a": 3.691, "c": 8.909}, "sites": [["Mg", "2a", 0, 0, 0], ["Ag", "2a", 0, 0, 0.3412], ["In", "2a", 0, 0, 0.6743]], "relaxed_in": "r²SCAN", "starting_structure": "a calculated one from the Alexandria database"}, "values": {"sites": {"Mg": {"Vzz_1e21_V_per_m2": -0.78, "asymmetry": 0.0, "isotope": "25Mg", "quadrupole_coupling_size_MHz": 3.74, "highest_NQR_line_MHz": 1.12}, "Ag": {"Vzz_1e21_V_per_m2": -4.71, "asymmetry": 0.0}, "In": {"Vzz_1e21_V_per_m2": -10.6, "asymmetry": 0.0, "Vzz_axis": "along c (along its bonds to Ag and Mg)", "isotope": "115In", "quadrupole_coupling_size_MHz": 197, "highest_NQR_line_MHz": 32.9}}}, "ground_state": {"method": "r²SCAN", "program": "dft", "energy_above_hull_meV_per_atom": 44, "magnetic_order": "none"}, "notes_on_the_results": {"notes": ["By Löwdin's projections, In's p orbital along the axis of Vzz holds 1.20 electrons, and the two across it 0.89 each on average. These counts move charge from anions to cations, so they compare only between sites with like neighbours, and to about 0.03 electron. In our tests such counts followed large changes of a gradient, but not always those of about 10%.", "At Mg and Ag, a coarser mesh of k-points may change the gradient by up to a quarter, or by 0.04 × 10²¹ V/m² where it is small.", "The remaining notes are on the crystal's structure and ground state.", "The crystal lies 44 meV per atom above another structure of this formula, one from Alexandria in space group P-62m."]}, "run_times": {"this_property": ["r²SCAN single point with electric field gradients (3 atoms, 16,200 k-points): 20 s on 16 vCPUs (Intel Xeon).", "r²SCAN single point with electric field gradients (3 atoms, 6,561 k-points): 39 s on 4 vCPUs (Intel Xeon).", "r²SCAN single point (3 atoms, 3,888 k-points): 28 s on 4 vCPUs (Intel Xeon).", "Together these used 9.8 vCPU-minutes."]}}